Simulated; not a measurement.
{"formula": "BiAlSeCl4", "space_group": "I-4", "property": "orbital make-up of the electronic states", "method": {"name": "r²SCAN+rVV10, with Löwdin's projections of the states", "program": "our DFT code", "known_error": "In our tests on 61 crystals, our DFT code and VASP agreed within 0.05 eV on a centre and 1 point on a share nine times in ten, but another choice of orbitals often changes a share by 10 to 60% of itself, and typically moves a centre by 0.1 eV, or by 0.3 for an early metal's d and 0.7 for a metal's p."}, "notes": ["Our DFT code projects the states on free atoms' orbitals, made orthogonal by Löwdin's method, and our own script averages over energy, so counts and shares are approximate.", "A shell's centre is the mean energy of the middle 80% of its filled states, over all its element's atoms, and its marks are the means around their 10% and 90% points. Its count includes its share of the bonds, so a formally empty shell has one too.", "Energies are from the valence-band top, and states are counted down to −17 eV. A shell may have gaps between its marks, so its centre is a mean and needn't be a level. Weight in a distant band can pull a mark far out, and the centre too.", "The shares of the highest filled and the lowest empty state are means over any states that are degenerate with them. Those within 0.3 eV can differ, since a flatter band nearby can outweigh that state.", "The rest of the states lies in shells that aren't named, such as most elements' outer s, or in no orbital, as between the atoms.", "These states are calculated without spin–orbit coupling, which would split Bi 6p and Se 4p.", "The remaining notes are on the crystal's structure and ground state.", "Without spin–orbit coupling, the gap in r²SCAN+rVV10 of a compound of Pb, Bi or Po can be far wider than the real one, as it is in PbTe and Bi₂Te₃.", "With spin–orbit coupling a gap in r²SCAN+rVV10 is usually too narrow, so it needn't be nearer the real one than the gap without."], "values": {"filled_shells": {"Bi 6s": {"electrons_per_atom": 1.9, "centre_eV": -9.4, "lower_mark_eV": -12.6, "upper_mark_eV": -3.7}, "Bi 6p": {"electrons_per_atom": 2.1, "centre_eV": null, "lower_mark_eV": null, "upper_mark_eV": -0.5}, "Al 3p": {"electrons_per_atom": 1.5, "centre_eV": null, "lower_mark_eV": null, "upper_mark_eV": -2.3}, "Se 4p": {"electrons_per_atom": 4.4, "centre_eV": -1.26, "lower_mark_eV": -4.5, "upper_mark_eV": -0.1}, "Cl 3p": {"electrons_per_atom": 5.5, "centre_eV": -2.14, "lower_mark_eV": -4.1, "upper_mark_eV": -0.9}}, "shares_within_0.3_eV_of_the_valence_band_top_percent": {"Se 4p": 71, "Cl 3p": 14, "Bi 6p": 9, "Bi 6s": 4, "the rest": 2}, "shares_within_0.3_eV_of_the_conduction_band_bottom_percent": {"Bi 6p": 68, "Se 4p": 11, "Cl 3p": 9, "Al 3p": 1, "Bi 6s": 1, "the rest": 10}, "shares_of_the_highest_filled_state_percent": {"Se 4p": 70, "Cl 3p": 15, "Bi 6p": 10, "Bi 6s": 4, "the rest": 2}, "shares_of_the_lowest_empty_state_percent": {"Bi 6p": 70, "Se 4p": 10, "Cl 3p": 7, "Al 3p": 1, "Bi 6s": 1, "the rest": 12}}, "structure": {"cell": {"a": 11.931, "c": 11.15}, "sites": [["Bi", "8g", 0.061, 0.1589, 0.1206], ["Al", "8g", 0.0721, 0.3025, 0.4629], ["Se", "8g", 0.0561, 0.1483, 0.8679], ["Cl", "8g", 0.0519, 0.1359, 0.3873], ["Cl", "8g", 0.0848, 0.6326, 0.5191], ["Cl", "8g", 0.1073, 0.6515, 0.1818], ["Cl", "8g", 0.1822, 0.2999, 0.6158]], "relaxed_in": "r²SCAN+rVV10", "starting_structure": "a measured one from the Crystallography Open Database"}, "ground_state": {"method": "r²SCAN+rVV10", "program": "our DFT code", "energy_above_hull_meV_per_atom": 5, "magnetic_order": "none"}, "notes_on_the_results": {"notes": ["Part of Bi 6p lies far down, among the s bands, which pull its lower mark down to −10.3 eV, and can pull its centre too, which comes out at −2.99 eV, so neither is given as a value.", "Part of Al 3p lies far down, among the s bands, which pull its lower mark down to −14.6 eV, and can pull its centre too, which comes out at −8.00 eV, so neither is given as a value."]}, "run_times": {"this_property": ["Our DFT code, r²SCAN+rVV10 single point with density of states (28 atoms, 3×3×3 k-mesh, 7×7×7 k-mesh for the density of states): 2.0 min on 16 vCPUs (AMD EPYC)."]}}